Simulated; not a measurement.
{"formula": "Ti3Zn", "space_group": "I4/mmm", "property": "relaxed structure and formation energy", "method": {"name": "r²SCAN", "program": "dft", "known_error": "On alloys and other crystals with few anions or none in our tests, it missed measured formation enthalpies by 0.05 eV per atom and volumes by 1.5% on average. Its competing phases and elements may have used any of our builds. Put on one zero, their energies agreed within 0.13 meV per atom in nine of ten, but about one magnetic run in fifty ended in another state."}, "notes": ["A learned potential took the relaxation's first steps, and DFT finished it. No distortion of lower symmetry was looked for, except any that an order of spins or orbitals brings, so the crystal may be unstable against one.", "The hull is built from a list of measured and predicted phases of these elements, in the same method. Most of those were relaxed by a learned potential and then loosely by DFT, which in a few left the potential's cell as it was.", "In our tests the cohesive energies of 22 transition metals missed by 0.4 eV per atom on average, and a compound carries its elements' errors in proportion.", "The states at the Fermi level are averaged over about 0.1 eV.", "A label such as Ti1 counts that element's sites, in the structure's order.", "The formation energy is relative to ω-Ti (lower in r²SCAN than its usual form) and hcp Zn.", "The relaxed crystal is itself among the listed phases, one from the Materials Project."], "caution": "Some of these results are doubtful; see the notes after them.", "structure": {"cell": {"a": 3.928, "c": 8.397}, "sites": [["Ti", "2a", 0, 0, 0], ["Ti", "4d", 0, 0.5, 0.25], ["Zn", "2b", 0, 0, 0.5]], "relaxed_in": "r²SCAN", "before_relaxation": {"source": "a calculated one from the Open Quantum Materials Database", "space_group": "I4/mmm", "cell": {"a": 3.928, "c": 8.307}, "sites": [["Ti", "2a", 0, 0, 0], ["Ti", "4d", 0, 0.5, 0.25], ["Zn", "2b", 0, 0, 0.5]]}}, "values": {"formation_energy_eV_per_atom": -0.107, "energy_above_hull_meV_per_atom": 28, "cohesive_energy_eV_per_atom": 3.99, "band_gap_eV": 0.0, "states_at_fermi_level_per_eV_per_atom": 0.87, "unenhanced_sommerfeld_coefficient_mJ_per_K2_per_mol_of_atoms": 2.05, "density_g_per_cm3": 5.36, "volume_Å3_per_atom": 16.2, "magnetic_order": "antiferromagnetic", "kind_of_order_is_decided_in_this_method": true, "net_moment_μB_per_formula_unit": 0.0, "dimensions_of_bonding": 3, "is_polar": false, "nearest_neighbours_Å": {"Ti–Ti": 2.78, "Ti–Zn": 2.78}, "neighbours": {"Ti1": "4 Zn at 2.78 Å and 8 Ti at 2.87 Å [cuboctahedron]", "Ti2": "8 Ti (4 at 2.78 and 4 at 2.87 Å) and 4 Zn at 2.87 Å [cuboctahedron]", "Zn": "12 Ti (4 at 2.78 and 8 at 2.87 Å) [cuboctahedron]"}, "shortest_distances_of_other_pairs_Å": {"Zn–Zn": 3.93}, "lowest_mixture_of_other_formulas": [{"formula": "Ti2Zn", "space_group": "I4/mmm", "share_of_atoms": 0.75, "formation_energy_eV_per_atom": -0.18, "structure_is_from": "the Materials Project"}, {"formula": "Ti", "share_of_atoms": 0.25}], "energy_above_that_mixture_meV_per_atom": 28}, "notes_on_the_results": {"notes": ["Another structure of this formula, one built by analogy with a form of Ti₃Hg, in space group Pm-3n, lies 18 meV per atom below the crystal. That structure has a formation energy of −0.125 eV per atom and 16.0 Å³ per atom, and is listed with 8 atoms in its primitive cell. On its own mesh of k-points, that structure's gap is zero in r²SCAN.", "DFT often gives a metal weak moments that the real one lacks, so this one's may not be real.", "In its magnetic order, a distortion strains the crystal by up to 0.8% and shifts atoms by up to 0.01 Å, which is averaged out in the structure that is given."]}, "run_times": {"relaxation_and_ground_state": ["The learned potential PET-MAD, first guess at the structure, which DFT may not use (4 atoms): 15 s on 4 vCPUs (AMD EPYC).", "r²SCAN single point (4 atoms, 128 k-points, spin-polarised): 41 s on 4 vCPUs (AMD EPYC).", "r²SCAN relaxation (4 atoms, 600 k-points, spin-polarised, 4 steps): 12 s on 4 vCPUs (AMD EPYC).", "r²SCAN relaxation, 2 runs (spin-polarised): 18 s (4 atoms, 3,200 k-points, 5 steps) and 19 s (8 atoms, 288 k-points, 6 steps) on 16 vCPUs (AMD EPYC).", "r²SCAN single point, 7 runs (light settings): from 6 s (4 atoms, 600 k-points) to 20 s (8 atoms, 300 k-points, spin-polarised) on 4 vCPUs (AMD EPYC), summing to 90 s.", "r²SCAN single point, 3 runs (8 atoms, spin-polarised): from 7 s (300 k-points, light settings) to 27 s (1,600 k-points) on 16 vCPUs (AMD EPYC), summing to 45 s.", "r²SCAN single point with band energies (8 atoms, 1,600 k-points, bands at 482 k-points, spin-polarised): 45 s on 16 vCPUs (AMD EPYC).", "Together these used 44 vCPU-minutes."]}}